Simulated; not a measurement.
{"formula": "Sc4Nb2Ge3C3", "space_group": "C2/c", "property": "plasma frequency and Fermi velocity", "method": {"name": "r²SCAN", "program": "The DFT code and BoltzTraP2 26.3.1", "known_error": "In our tests on 28 metals, its plasma frequencies missed the measured ones by 13% in the median and were mostly too high, most of all in the magnets Fe and FeSn, at 1.7 and 2.6 times the measured."}, "notes": ["BoltzTraP2 interpolated the bands from 418 irreducible k-points. The sums over the Fermi surface are at 300 K, without spin–orbit coupling. The plasma frequency is Drude's, unscreened. All electrons are taken to have one mean free path λ, which isn't calculated. Correlations that make electrons heavier are left out."], "structure": {"cell": {"a": 9.821, "b": 5.682, "c": 13.893, "beta": 103.96}, "sites": [["Sc", "8f", 0.1154, 0.0759, 0.0955], ["Sc", "8f", 0.2139, 0.0879, 0.4045], ["Nb", "8f", 0.0596, 0.4132, 0.9198], ["Ge", "4e", 0, 0.8668, 0.25], ["Ge", "8f", 0.1413, 0.4446, 0.2485], ["C", "4c", 0.25, 0.25, 0], ["C", "8f", 0.0799, 0.26, 0.5001]], "relaxed_in": "r²SCAN", "starting_structure": "a calculated one from the Open Quantum Materials Database"}, "values": {"plasma_frequency_eV": 2.68, "rms_fermi_velocity_1e5_m_per_s": 3.41, "resistivity_times_mean_free_path_1e-16_ohm_m2": 24.9, "lowest_plasma_frequency_eV": 1.65, "highest_plasma_frequency_eV": 3.28, "resistivity_times_mean_free_path_along_best_axis_1e-16_ohm_m2": 17.5, "resistivity_times_mean_free_path_along_worst_axis_1e-16_ohm_m2": 54.8}, "ground_state": {"method": "r²SCAN", "program": "dft", "energy_above_hull_meV_per_atom": 33, "magnetic_order": "none"}, "notes_on_the_results": {"notes": ["The plasma frequency is 3.28 eV at 2° from a, 2.83 along b and 1.65 at 2° from the normal to the ab plane, with a root mean square of 2.68. On their own k-mesh, these sums have 0.37 states per eV and atom at the Fermi level.", "The resistivity times λ is 17.5 × 10⁻¹⁶ Ω m² along a, 22.2 along b and 54.8 normal to the ab plane, with a harmonic mean of 24.9."]}, "run_times": {"this_property": ["r²SCAN single point with band energies, 5 runs (24 atoms, 144 k-points): from 38 s (bands at 57 k-points) to 1.9 min (bands at 418 k-points) on 16 vCPUs (Intel Xeon), summing to 6.2 min.", "BoltzTraP2, band interpolation and Boltzmann transport, 3 runs (24 atoms, 8 bands): from 3 s (57 irreducible k-points) to 4 s (418 irreducible k-points) on 4 vCPUs (AMD EPYC), summing to 10 s.", "Together these used 99 vCPU-minutes."]}}